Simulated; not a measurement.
{"formula": "Ce2Ru2Pb", "space_group": "Cmmm", "property": "electric field gradients and quadrupole couplings", "method": {"name": "r²SCAN", "program": "dft", "known_error": "In our tests on 74 crystals, 83 quadrupole couplings of various elements lay typically 10% from the measured ones, and within 25% four times in five, though small ones can be far off."}, "notes": ["The gradients are for atoms at rest. Vzz is the tensor's principal value of largest size. A coupling is the size of eQVzz/h, for the isotope's tabulated quadrupole moment Q (Stone, IAEA, INDC(NDS)-0833, 2021).", "Spin–orbit coupling is left out, which can move the gradients at and beside Ce and Pb. In our tests it moved some heavy elements' by next to nothing, and Bi's in Bi₂Se₃ by over half.", "We haven't compared a gradient at Pb with measurement, so the known error doesn't cover it.", "The remaining notes are on the crystal's structure and ground state.", "r²SCAN leaves the 4f electron of trivalent Ce at the Fermi level, which can make an insulator a metal. A partly filled 4f shell has several states in r²SCAN, and a calculation can end in one that is up to 0.1 eV per atom above the lowest."], "caution": "Some of these results are doubtful; see the notes after them.", "structure": {"cell": {"a": 3.811, "b": 15.778, "c": 3.737}, "sites": [["Ce", "4i", 0, 0.1488, 0], ["Ru", "4j", 0, 0.3227, 0.5], ["Pb", "2c", 0.5, 0, 0.5]], "relaxed_in": "r²SCAN", "starting_structure": "a calculated one from the Alexandria database"}, "values": {"sites": {"Ce": {"Vzz_1e21_V_per_m2": null}, "Ru": {"Vzz_1e21_V_per_m2": -16.1, "asymmetry": 0.32, "Vzz_axis": "along b (towards a neighbouring Pb)", "isotope": "101Ru", "quadrupole_coupling_size_MHz": 179, "highest_NQR_line_MHz": 52.5}, "Pb": {"Vzz_1e21_V_per_m2": -48.9, "asymmetry": 0.07}}}, "ground_state": {"method": "r²SCAN", "program": "dft", "energy_above_hull_meV_per_atom": 22, "magnetic_order": "none"}, "notes_on_the_results": {"notes": ["In 10²¹ V/m², Vzz comes out as −7.61 (asymmetry 0.50) at Ce. That isn't given as a value, since the f shell may be partly filled, and this calculation can't be relied on for which of its orbitals are filled.", "By Löwdin's projections, Ru's d orbitals hold 7.42 electrons, and dxy + dx²−y² − (dxz + dyz)/2 − dz² is +0.09, with z along the axis of Vzz. These counts move charge from anions to cations, so they compare only between sites with like neighbours, and to about 0.03 electron. A positive imbalance makes Vzz more positive, but uneven p orbitals, which aren't counted, often outweigh it.", "At Pb, a coarser mesh of k-points may change the gradient by up to a quarter, or by 0.04 × 10²¹ V/m² where it is small."]}, "run_times": {"this_property": ["r²SCAN single point with electric field gradients (5 atoms, 3,528 k-points): 75 s on 16 vCPUs (Intel Xeon).", "r²SCAN single point with electric field gradients (5 atoms, 1,600 k-points): 2.9 min on 4 vCPUs (Intel Xeon).", "r²SCAN single point (5 atoms, 800 k-points): 85 s on 4 vCPUs (Intel Xeon).", "Together these used 37 vCPU-minutes."]}}